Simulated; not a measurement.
{"formula": "PbPaWO6", "space_group": "P-31c", "property": "magnetic ground state among collinear orders", "method": {"name": "r²SCAN", "program": "dft", "known_error": "On insulators without a U in our tests, it told rightly whether a magnet has a net moment or is an antiferromagnet in 124 of 135, missed measured ordered moments by 0.4 μB on average, and gave an order to 9 of 22 that really have none. Its competing phases and elements may have used any of our builds. Put on one zero, their energies agreed within 0.13 meV per atom in nine of ten, but about one magnetic run in fifty ended in another state."}, "notes": ["The moments are spins alone, and a site's is that within a sphere whose radius is about 0.4 of its atom's shortest bond. That holds only a third to three quarters of a 4d or 5d ion's spin.", "The values with spin–orbit coupling rest on a further run, with no atom moved and the spins started along c. All the others leave it out.", "Few compounds of Pa have been made, so a missing competing phase is likelier than usual.", "The magnetic orders were compared without spin–orbit coupling, which is strong on W, and can change which is lowest."], "caution": "Some of these results are doubtful; see the notes after them.", "structure": {"cell": {"a": 5.65, "c": 10.186}, "sites": [["Pb", "2b", 0, 0, 0], ["Pa", "2c", "1/3", "2/3", 0.25], ["W", "2d", "2/3", "1/3", 0.25], ["O", "12i", 0.0285, 0.3857, 0.6459]], "relaxed_in": "r²SCAN", "starting_structure": "a calculated one from the Alexandria database"}, "values": {"magnetic_order": "ferromagnetic", "kind_of_order_is_decided_in_this_method": false, "net_moment_μB_per_formula_unit": 1.0, "magnetisation_T": 0.083, "site_moments_μB": {"Pa": 0.17, "W": 0.36}, "with_spin_orbit": {"sizes_of_spin_moments_μB": {"Pa": 0.14, "W": 0.33}, "net_spin_moment_μB_per_formula_unit": 0.92}, "without_it_on_the_same_k_points": {"sizes_of_spin_moments_μB": {"Pa": 0.17, "W": 0.36}, "net_spin_moment_μB_per_formula_unit": 1.0}, "list_of_orders": [{"order": "parallel spins", "energy_meV_per_magnetic_atom": 0}, {"order": "spins opposed in half of the Pa–W pairs at 5.09 Å, none of the W–W pairs at 5.65 Å and half at 6.05 Å", "energy_meV_per_magnetic_atom": 0.5}, {"order": "spins opposed in all of the Pa–W pairs at 5.09 Å, none of the W–W pairs at 5.65 Å and all at 6.05 Å", "energy_meV_per_magnetic_atom": 1.0}]}, "ground_state": {"method": "r²SCAN", "program": "dft", "energy_above_hull_meV_per_atom": 150}, "notes_on_the_results": {"notes": ["By their coarse meshes of k-points, the list's energies can be several meV off.", "The magnetic order is undecided, since the lowest states are too close to rank with confidence. One of them has opposed spins and no net moment, and the values are for another.", "This is the lowest state found from 15 collinear starts. The list's distances and energies, per W, are from rougher runs with fewer k-points, on the structure relaxed from parallel spins. With the full k-points, and relaxed only where that promised a gain, the best other state lies 0.4 meV per W higher. The list leaves out further states, from +6.1 up.", "The W ions lie on a symmetry axis and, by a rough count from the net moment, may have their d level partly filled, and no run started from a Jahn–Teller distortion that alternates from ion to ion. So r²SCAN could have missed a gap that needs such a distortion, or an order of the orbitals or charges.", "Without a U, the gap in r²SCAN of a compound with moments on an open d shell can be several times too narrow."]}}